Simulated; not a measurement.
{"formula": "Rb3Cu2HgCl9", "space_group": "P-3m1", "property": "magnetic ground state among collinear orders", "method": {"name": "r²SCAN+U+rVV10 (U = 3 eV on Cu)", "program": "dft", "known_error": "It can choose the wrong order, or give one to a crystal that really has none, and on three antiferromagnets of divalent Cu in our tests, r²SCAN with a U made the strongest coupling 1.3 to 1.9 times the measured one. Its competing phases and elements may have used any of our builds. Put on one zero, their energies agreed within 0.13 meV per atom in nine of ten, but about one magnetic run in fifty ended in another state."}, "notes": ["The moments are spins alone, and a site's is that within a sphere whose radius is about 0.4 of its atom's shortest bond.", "A label such as Cl1 counts that element's sites, in the structure's order.", "The values with spin–orbit coupling rest on a further run, with no atom moved and the spins started along c. All the others leave it out."], "caution": "Some of these results are doubtful; see the notes after them.", "values": {"magnetic_order": "antiferromagnetic", "kind_of_order_is_decided_in_this_method": true, "net_moment_μB_per_formula_unit": 0.0, "site_moments_μB": {"Cu": [0.38, -0.38], "Cl1": [0.09, -0.09, 0.0], "Cl2": [0.07, -0.07, 0.03, -0.03]}, "with_spin_orbit": {"sizes_of_spin_moments_μB": {"Cu": 0.39}}, "without_it_on_the_same_k_points": {"sizes_of_spin_moments_μB": {"Cu": 0.4}}, "list_of_orders": [{"order": "the ground state's order (spins opposed in 1/3 of the Cu–Cu pairs at 4.83 Å and 1/3 at 7.19 Å)", "energy_meV_per_magnetic_atom": -7.8}, {"order": "spins opposed in none of the Cu–Cu pairs at 4.83 Å and all at 7.19 Å (0.2 μB on Cu)", "energy_meV_per_magnetic_atom": -5.4}, {"order": "spins opposed in 2/3 of the Cu–Cu pairs at 4.83 Å and 1/3 at 7.19 Å (0.2 μB on Cu)", "energy_meV_per_magnetic_atom": -2.8}, {"order": "parallel spins (0.2 μB on Cu)", "energy_meV_per_magnetic_atom": 0}]}, "structure": {"cell": {"a": 7.004, "c": 8.61}, "sites": [["Rb", "1a", 0, 0, 0], ["Rb", "2d", "1/3", "2/3", 0.3298], ["Cu", "2d", "1/3", "2/3", 0.8462], ["Hg", "1b", 0, 0, 0.5], ["Cl", "3e", 0.5, 0, 0], ["Cl", "6i", 0.1735, 0.8265, 0.6783]], "relaxed_in": "r²SCAN+U+rVV10 (U = 3 eV on Cu)", "starting_structure": "a calculated one from the Alexandria database"}, "ground_state": {"method": "r²SCAN+U+rVV10", "program": "dft", "energy_above_hull_meV_per_atom": 39}, "notes_on_the_results": {"notes": ["By their coarse meshes of k-points, the list's energies can be several meV off.", "Spins are opposed in 1/3 of the Cu–Cu pairs at 4.83 Å and in 2/3 at 7.00 Å. The spins form (100) layers 2.0 to 4.0 Å apart, two up and two down. The pairs that Cl bridges at over 140° are Cu–Cl–Cu at 4.83 Å (180°), 1/3 opposed.", "This is the lowest state found from nine collinear starts. The list's distances and energies, per Cu, are from rougher runs with fewer k-points, on the structure relaxed from parallel spins. With the two compared states relaxed and with the full k-points, this state lies 18.5 meV per Cu below parallel spins. The list leaves out the state without moments, which lies at +3.3.", "In its magnetic order, a distortion strains the crystal by up to 1.1% and shifts atoms by up to 0.09 Å, which is averaged out in the structure that is given. Before that averaging, Cu has 6 Cl at 2.32 to 2.47 Å.", "The electrons with a U may settle in several states, and this is the lowest that a search found in this cell.", "The ground state's Fermi level lies about 0.7 eV below a gap of about 0.9 eV, with 4 holes between them for every 30 atoms.", "The crystal comes out as a metal with its U, which suits insulators: a U favours moments, and an order of charges or orbitals that would open a gap can be missed."]}}